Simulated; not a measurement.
{"formula": "Zn2Mn(AsO4)2", "space_group": "P-1", "property": "electric field gradients and quadrupole couplings", "method": {"name": "r²SCAN+U (U = 1.7 eV on Mn)", "program": "dft", "known_error": "In our tests on 74 crystals, none a known magnet or with a U, 83 quadrupole couplings lay typically 10% from the measured ones, but small ones can be far off, and in four salts with nearly degenerate d orbitals Fe's Mössbauer splittings were mostly 1.6 to 3 times too large."}, "notes": ["The gradients are for atoms at rest. Vzz is the tensor's principal value of largest size. A coupling is the size of eQVzz/h, for the isotope's tabulated quadrupole moment Q (Stone, IAEA, INDC(NDS)-0833, 2021). A site's number counts its element's sites in the structure's order.", "The gradients are those of the magnetic state, whose order, uneven filling of the orbitals or slight distortion can give a site a gradient or an asymmetry that the structure's symmetry forbids. Where it makes a site's atoms differ, the largest is given. An NQR line leaves out the hyperfine field of that order, which would split it.", "The remaining notes are on the crystal's structure and ground state.", "In our tests on oxides of divalent Mn or Ni, the gap in r²SCAN with a U was mostly too narrow, by up to 1.8 eV.", "r²SCAN+U can choose the wrong magnetic order, or give one to a crystal that really has none."], "caution": "Some of these results are doubtful; see the notes after them.", "structure": {"cell": {"a": 5.291, "b": 5.272, "c": 6.626, "alpha": 73.4, "beta": 87.52, "gamma": 66.02}, "sites": [["Zn", "2i", 0.2846, 0.233, 0.3101], ["Mn", "1a", 0, 0, 0], ["As", "2i", 0.3515, 0.3843, 0.7772], ["O", "2i", 0.1079, 0.723, 0.6786], ["O", "2i", 0.2451, 0.217, 0.0009], ["O", "2i", 0.3378, 0.607, 0.1781], ["O", "2i", 0.3999, 0.1733, 0.6149]], "relaxed_in": "r²SCAN+U (U = 1.7 eV on Mn)", "starting_structure": "a calculated one from the Open Quantum Materials Database"}, "values": {"sites": {"Zn": {"Vzz_1e21_V_per_m2": -2.18, "asymmetry": 0.82, "isotope": "67Zn", "quadrupole_coupling_size_MHz": 6.42, "highest_NQR_line_MHz": 1.75}, "Mn": {"Vzz_1e21_V_per_m2": 13.3, "asymmetry": 0.38, "isotope": "55Mn", "quadrupole_coupling_size_MHz": 106, "highest_NQR_line_MHz": 31.0}, "As": {"Vzz_1e21_V_per_m2": -3.85, "asymmetry": 0.55, "Vzz_axis": "at 16° to its shortest bond (to O)", "isotope": "75As", "quadrupole_coupling_size_MHz": 28.9, "highest_NQR_line_MHz": 15.2}, "O1": {"Vzz_1e21_V_per_m2": 12.9, "asymmetry": 0.41, "isotope": "17O", "quadrupole_coupling_size_MHz": 7.97, "highest_NQR_line_MHz": 2.32}, "O2": {"Vzz_1e21_V_per_m2": 13.0, "asymmetry": 0.61, "isotope": "17O", "quadrupole_coupling_size_MHz": 8.03, "highest_NQR_line_MHz": 2.27}, "O3": {"Vzz_1e21_V_per_m2": 12.5, "asymmetry": 0.58, "isotope": "17O", "quadrupole_coupling_size_MHz": 7.72, "highest_NQR_line_MHz": 2.19}, "O4": {"Vzz_1e21_V_per_m2": 12.5, "asymmetry": 0.56, "isotope": "17O", "quadrupole_coupling_size_MHz": 7.72, "highest_NQR_line_MHz": 2.19}}}, "ground_state": {"method": "r²SCAN+U", "program": "dft", "energy_above_hull_meV_per_atom": 9, "magnetic_order": "antiferromagnetic"}, "notes_on_the_results": {"notes": ["By Löwdin's projections, As's p orbital along the axis of Vzz holds 0.67 electrons, and the two across it 0.67 each on average. These counts move charge from anions to cations, so they compare only between sites with like neighbours, and to about 0.03 electron. In our tests an imbalance of under 0.2 electron followed the gradient poorly.", "Where the asymmetry is near 1, Vzz's sign and axis say little."]}, "run_times": {"this_property": ["r²SCAN+U single point with electric field gradients (26 atoms, 140 k-points, spin-polarised): 79 s on 16 vCPUs (AMD EPYC).", "r²SCAN+U single point (26 atoms, 140 k-points, spin-polarised): 71 s on 16 vCPUs (AMD EPYC).", "Together these used 40 vCPU-minutes."]}}